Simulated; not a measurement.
{"formula": "W3Mn20C6", "space_group": "R-3m", "property": "relaxed structure and formation energy", "method": {"name": "r²SCAN", "program": "dft", "known_error": "On magnetic metals in our tests, it missed measured formation enthalpies by 0.08 eV per atom and volumes by 2% on average. Its competing phases and elements may have used any of our builds. Put on one zero, their energies agreed within 0.13 meV per atom in nine of ten, but about one magnetic run in fifty ended in another state."}, "notes": ["A learned potential took the relaxation's first steps, and DFT finished it. No distortion of lower symmetry was looked for, except any that an order of spins or orbitals brings, so the crystal may be unstable against one.", "The values with spin–orbit coupling rest on a further run, with no atom moved and the spins started along c. All the others leave it out.", "The hull is built from a list of measured and predicted phases of these elements, in the same method. Most of those were relaxed by a learned potential and then loosely by DFT, which in a few left the potential's cell as it was.", "In our tests the cohesive energies of 22 transition metals missed by 0.4 eV per atom on average, and a compound carries its elements' errors in proportion.", "The states at the Fermi level are averaged over about 0.1 eV.", "A label such as W1 counts that element's sites, in the structure's order.", "A non-collinear magnetic order, of which none was calculated, may be lower.", "The magnetic orders were compared without spin–orbit coupling, which is strong on W, and can change which is lowest.", "r²SCAN can give a metal moments that are too large, or that the real one lacks, and can choose the wrong order."], "caution": "Some of these results are doubtful; see the notes after them.", "values": {"formation_energy_eV_per_atom": 0.09, "energy_above_hull_meV_per_atom": 167, "cohesive_energy_eV_per_atom": 4.54, "band_gap_eV": 0.0, "states_at_fermi_level_per_eV_per_atom": 0.61, "unenhanced_sommerfeld_coefficient_mJ_per_K2_per_mol_of_atoms": 1.43, "density_g_per_cm3": 9.15, "volume_Å3_per_atom": 10.78, "magnetic_order": "antiferromagnetic", "kind_of_order_is_decided_in_this_method": false, "net_moment_μB_per_formula_unit": 0.0, "formation_energy_with_spin_orbit_eV_per_atom": 0.092, "band_gap_with_spin_orbit_eV": 0.0, "states_at_fermi_level_with_spin_orbit_per_eV_per_atom": 0.61, "dimensions_of_bonding": 3, "is_polar": false, "nearest_neighbours_Å": {"Mn–C": 2.01, "W–Mn": 2.48}, "neighbours": {"W1": "12 Mn (6 at 2.59 and 6 at 2.63 Å) [cuboctahedron]", "W2": "16 Mn (4 at 2.48 to 2.57 and 12 at 2.91 to 2.98 Å)", "Mn1 and Mn4": "3 C at 2.01 to 2.06 Å, 9 Mn at 2.46 to 2.73 Å and 1 W at 2.48 to 2.57 Å", "Mn2": "2 C at 2.25 Å, 9 Mn at 2.45 to 2.73 Å and 3 W (1 at 2.59 and 2 at 2.95 Å)", "Mn3": "2 C at 2.23 Å, 9 Mn at 2.33 to 2.68 Å and 3 W (1 at 2.63, 1 at 2.91 and 1 at 2.98 Å)", "C": "8 Mn at 2.01 to 2.25 Å [CMn₈ square antiprism]"}, "lowest_mixture_of_other_formulas": [{"formula": "Mn4C", "space_group": "Pm-3m", "share_of_atoms": 0.862, "formation_energy_eV_per_atom": -0.076, "structure_is_from": "our own calculations"}, {"formula": "WC", "space_group": "P-6m2", "share_of_atoms": 0.069, "formation_energy_eV_per_atom": -0.177, "structure_is_from": "the Materials Project"}, {"formula": "W", "share_of_atoms": 0.069}], "energy_above_that_mixture_meV_per_atom": 167}, "structure": {"cell": {"a": 7.637, "c": 18.561}, "sites": [["W", "3a", 0, 0, 0], ["W", "6c", 0, 0, 0.2512], ["Mn", "6c", 0, 0, 0.3896], ["Mn", "18f", 0.3396, 0, 0], ["Mn", "18h", 0.1134, 0.8866, 0.8834], ["Mn", "18h", 0.157, 0.843, 0.461], ["C", "18h", 0.1418, 0.8582, 0.5687]], "relaxed_in": "r²SCAN", "before_relaxation": {"source": "a calculated one from the Materials Project", "space_group": "Fm-3m", "cell": {"a": 10.531}, "sites": [["W", "4a", 0, 0, 0], ["W", "8c", 0.25, 0.25, 0.25], ["Mn", "32f", 0.3844, 0.3844, 0.3844], ["Mn", "48h", 0, 0.1706, 0.1706], ["C", "24e", 0.274, 0, 0]]}}, "notes_on_the_results": {"notes": ["The crystal's relaxation began in space group Fm-3m with 29 atoms in the primitive cell, and didn't keep that symmetry.", "Through their 3 C, Mn1 and Mn4 each share edges with 3 Mn, and corners with 15 Mn (Mn–C–Mn 76 to 143°). Through their 2 C, Mn2 and Mn3 each share corners with 14 Mn (Mn–C–Mn 70 to 143°). That count leaves out W.", "The formation energy is relative to bcc W, antiferromagnetic δ-Mn (lower in r²SCAN than its usual form) and graphite.", "No other structure of this formula was found to lie lower.", "The magnetic order is undecided, since the lowest states are too close to rank with confidence."]}, "run_times": {"relaxation_and_ground_state": ["r²SCAN single point, 2 runs (29 atoms, 3×3×3 k-mesh, spin-polarised): 83 s to 1.9 min each on 4 vCPUs.", "r²SCAN single point, 11 runs (29 atoms, spin-polarised, light settings): from 16 s (5×5×5 k-mesh) to 16 min (6×6×6 k-mesh) on 16 vCPUs (AMD EPYC), summing to 61 min.", "r²SCAN single point, 28 runs (spin-polarised, light settings): from 5.7 min (29 atoms, 5×5×5 k-mesh) to 50 min (58 atoms, 108 k-points) on 32 vCPUs, summing to 11 h.", "r²SCAN relaxation, 2 runs (29 atoms, 5×5×5 k-mesh, spin-polarised): 98 s (8 steps) and 1.9 min (9 steps) on 4 vCPUs.", "r²SCAN relaxation, 12 runs (spin-polarised): from 23 s (29 atoms, 5×5×5 k-mesh, 6 steps) to 9.6 min (58 atoms, 64 k-points, 12 steps) on 16 vCPUs, summing to 41 min.", "r²SCAN single point, 3 runs (29 atoms, light settings): from 22 s (6×6×6 k-mesh) to 84 s (5×5×5 k-mesh, spin-polarised) on 4 vCPUs, summing to 2.3 min.", "r²SCAN single point, 69 runs (spin-polarised): from 8 s (29 atoms, 5×5×5 k-mesh, light settings) to 6.6 min (29 atoms, 8×8×8 k-mesh) on 16 vCPUs, summing to 1.8 h.", "r²SCAN single point, with its SCF unconverged, 24 runs (spin-polarised, light settings): from 8.4 min to 41 min (both of those: 29 atoms, 6×6×6 k-mesh) on 16 vCPUs (AMD EPYC), summing to 9.0 h.", "r²SCAN relaxation (29 atoms, 5×5×5 k-mesh, spin-polarised, 22 steps): 2.0 h on 16 vCPUs (AMD EPYC).", "r²SCAN single point with band energies (58 atoms, 256 k-points, bands at 48 k-points, spin-polarised): 3.0 min on 16 vCPUs (AMD EPYC).", "r²SCAN single point with density of states (58 atoms, 32 k-points, 256-point k-mesh for the density of states, spin-polarised): 81 s on 16 vCPUs (AMD EPYC).", "r²SCAN+SOC single point with density of states (58 atoms, 32 k-points, 256-point k-mesh for the density of states): 58 min on 16 vCPUs (AMD EPYC).", "Together these used 604 vCPU-hours."]}}